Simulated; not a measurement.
{"formula": "C17H19NO2S", "space_group": "Cc", "property": "refractive index and optical absorption", "method": {"name": "r²SCAN+rVV10 by independent particles, moved to HSE06's gap, without excitons, local fields, phonons or spin–orbit coupling", "program": "dft", "known_error": "In our tests on three crystals of molecules or rare-gas atoms the refractive index was 6 to 9% too high, partly because their relaxed cells are denser than the measured ones."}, "notes": ["Local fields, which are strong in a molecule or a molecular ion, would lower the index most along its bonds, and can halve the birefringence, though they hardly changed a carbonate's.", "The onsets rest on HSE06's gap, which is too narrow in such crystals, and leave out excitons, which lower a real edge and so take back much of that error, or reverse it. In our two tests, that gap lay 0.3 and 0.4 eV above the measured edge of absorption.", "Coordinates of k are in the reciprocal axes of the conventional cell.", "The remaining notes are on the crystal's structure and ground state.", "In a crystal of molecules, the gap in r²SCAN+rVV10 was typically 35 to 45% narrower than by G₀W₀ in our tests."], "values": {"refractive_index_at_long_wavelengths": 1.8, "electronic_permittivity": 3.24, "refractive_index_at_589_nm": 1.87, "refractive_index_at_589_nm_by_polarisation": {"at 30° from a": 1.73, "along b": 1.74, "at 55° from c": 2.12}, "birefringence_at_long_wavelengths": 0.289, "birefringence_at_589_nm": 0.389, "abbe_number": 13, "onset_of_direct_absorption_at_1_per_μm_eV": 3.82, "onset_above_band_gap_eV": 0.0, "onset_of_direct_absorption_at_10_per_μm_eV": 3.82, "direct_absorption_at_589_nm_per_μm": 0, "efficiency_of_an_ideal_solar_cell_0.5_μm_thick_by_direct_absorption_percent": 0.2}, "structure": {"cell": {"a": 13.004, "b": 13.963, "c": 8.969, "beta": 115.54}, "sites": [["C", "4a", 0, 0.0485, 0], ["C", "4a", 0.0026, 0.1366, 0.7695], ["C", "4a", 0.0228, 0.2908, 0.2399], ["C", "4a", 0.1073, 0.1772, 0.8687], ["C", "4a", 0.106, 0.0883, 0.1043], ["C", "4a", 0.1516, 0.4208, 0.7222], ["C", "4a", 0.1581, 0.1528, 0.0357], ["C", "4a", 0.1713, 0.0769, 0.2782], ["C", "4a", 0.2135, 0.4243, 0.9094], ["C", "4a", 0.2685, 0.1312, 0.3415], ["C", "4a", 0.3313, 0.0793, 0.6377], ["C", "4a", 0.3503, 0.1403, 0.5129], ["C", "4a", 0.3914, 0.2077, 0.864], ["C", "4a", 0.4124, 0.1065, 0.8141], ["C", "4a", 0.4398, 0.2003, 0.5621], ["C", "4a", 0.449, 0.4271, 0.3343], ["C", "4a", 0.4762, 0.2743, 0.8348], ["H", "4a", 0.0462, 0.2035, 0.4512], ["H", "4a", 0.0509, 0.441, 0.2611], ["H", "4a", 0.0892, 0.379, 0.448], ["H", "4a", 0.1075, 0.2707, 0.254], ["H", "4a", 0.1464, 0.2277, 0.8169], ["H", "4a", 0.1452, 0.0314, 0.3534], ["H", "4a", 0.1529, 0.4133, 0.9629], ["H", "4a", 0.2503, 0.4954, 0.9494], ["H", "4a", 0.2439, 0.0881, 0.6234], ["H", "4a", 0.2802, 0.3702, 0.957], ["H", "4a", 0.304, 0.2308, 0.7899], ["H", "4a", 0.3409, 0.0033, 0.615], ["H", "4a", 0.3664, 0.4569, 0.2543], ["H", "4a", 0.4077, 0.2077, 0.9939], ["H", "4a", 0.4147, 0.0515, 0.9015], ["H", "4a", 0.4348, 0.338, 0.7639], ["H", "4a", 0.4529, 0.2467, 0.4748], ["H", "4a", 0.4615, 0.3443, 0.1399], ["H", "4a", 0.4583, 0.4999, 0.5507], ["O", "4a", 0.0778, 0.4847, 0.6507], ["O", "4a", 0.1758, 0.355, 0.6466], ["N", "4a", 0.0293, 0.3844, 0.3228], ["S", "4a", 0.2846, 0.1971, 0.1866]], "relaxed_in": "r²SCAN+rVV10", "starting_structure": "a measured one from the Crystallography Open Database"}, "ground_state": {"method": "r²SCAN+rVV10", "program": "dft", "energy_above_hull_meV_per_atom": 142, "magnetic_order": "none"}, "notes_on_the_results": {"notes": ["Every transition is moved up by 0.68 eV, which makes the least direct gap 3.82 eV, as in HSE06. That is also its band gap.", "The transition across r²SCAN+rVV10's least direct gap, at a point near k = (0, 0.17, 0), is allowed: its Kane energy 2|p|²/m is 2.02 eV, as a mean over polarisations. That is summed over the 2 transitions within about 0.03 eV of the lowest. Another strong transition lies only 0.09 eV higher, and isn't counted.", "The polarisations' onsets lie close together: their spread, from where one reaches 1 per μm to where all do, is 0.02 eV.", "Up to 11 eV, the mean ε₂, smoothed by 0.1 eV, has 5 peaks, of which the lowest in energy and the most prominent are 9.0 at 3.9 eV, 2.0 at 5.4 eV, 1.5 at 6.0 eV and 1.9 at 7.3 eV."]}, "run_times": {"this_property": ["HSE06 single point with band energies (80 atoms, 12 k-points, bands at 5 k-points): 45 s on 32 vCPUs (Intel Xeon).", "r²SCAN+rVV10 single point with independent-particle optics (80 atoms, 24 k-points, 12-point k-mesh for the optics, 294 bands, k·p interpolation between the k-points): 71 s on 16 vCPUs (Intel Xeon).", "r²SCAN+rVV10 single point with independent-particle optics (80 atoms, 24 k-points, 1 k-point for the optics, 109 empty bands): 65 s on 16 vCPUs (Intel Xeon).", "Together these used 60 vCPU-minutes."]}}